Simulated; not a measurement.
{"formula": "P2Se2O9", "space_group": "Cc", "property": "band gap under pressure", "method": {"name": "r²SCAN, from cells of slightly less and more volume with the shape and atoms relaxed, at 0 K", "program": "dft", "known_error": "In our tests of r²SCAN on nine mostly stiff crystals without moments, the gap's dE/d ln V was on average 1.0 eV from the measured one and its dE/dP 7 meV per GPa, though a soft crystal's error per GPa can be many times that."}, "notes": ["The remaining notes are on the crystal's structure and ground state.", "The gap in r²SCAN is typically 20 to 30% too narrow, by our tests."], "caution": "Some of these results are doubtful; see the notes after them.", "structure": {"cell": {"a": 5.175, "b": 13.237, "c": 9.312, "beta": 103.19}, "sites": [["P", "4a", 0, 0.0973, 0], ["P", "4a", 0.066, 0.1876, 0.5842], ["Se", "4a", 0.0278, 0.4627, 0.0449], ["Se", "4a", 0.2495, 0.1985, 0.2936], ["O", "4a", 0.01, 0.204, 0.9454], ["O", "4a", 0.0151, 0.1863, 0.4085], ["O", "4a", 0.0384, 0.2922, 0.6418], ["O", "4a", 0.0669, 0.0952, 0.1736], ["O", "4a", 0.1979, 0.027, 0.947], ["O", "4a", 0.2181, 0.4466, 0.4419], ["O", "4a", 0.3513, 0.1473, 0.6399], ["O", "4a", 0.3644, 0.3861, 0.1244], ["O", "4a", 0.4888, 0.1071, 0.3776]], "relaxed_in": "r²SCAN", "starting_structure": "a guess, made by putting other elements into another crystal's structure, and relaxing or resizing it with learned potentials"}, "values": {"gap_slope_with_pressure_meV_per_GPa": null, "gap_slope_with_log_volume_eV": null, "least_direct_gap_slope_with_log_volume_eV": -4.69, "hydrostatic_bulk_modulus_GPa": 59.2}, "ground_state": {"method": "r²SCAN", "program": "dft", "energy_above_hull_meV_per_atom": 36, "band_gap_eV": 3.38, "magnetic_order": "none"}, "notes_on_the_results": {"notes": ["With 2% less and more volume (steps of 0.02 in ln V), and the shape and atoms relaxed, the pressure changes by +1.29 and −1.08 GPa, which is a bulk modulus of 59.2 GPa. Each 1% of volume changes a by 0.16%, b by 0.40% and c by 0.42%, and the angles too.", "The r²SCAN gap changes by +106 meV when squeezed and by −122 meV when stretched. Those make no single slope, as the bottom of the conduction bands moves to another k-point when squeezed. The squeezed side alone gives a dE/d ln V of −5.29 eV and the stretched side −6.08, and neither counts as a result.", "The least direct gap changes by +94 meV when squeezed and by −93 meV when stretched, so its dE/d ln V is −4.69 eV and its dE/dP is 79.2 meV per GPa."]}, "run_times": {"this_property": ["r²SCAN relaxation in a fixed cell, 9 runs (26 atoms, 128 k-points): from 41 s (5 steps) to 86 s (9 steps) on 16 vCPUs (AMD EPYC), summing to 9.1 min.", "r²SCAN single point with band energies, 3 runs (26 atoms, 45 k-points): from 15 s (bands at 60 k-points) to 18 s (bands at 52 k-points) on 16 vCPUs (AMD EPYC), summing to 50 s.", "Together these used 2.7 vCPU-hours."]}}